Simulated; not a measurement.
{"material": "amorphous SiO₂/largely crystalline HfO₂ with an oxide layer of 75% Eu and 25% Ga", "family": "dipole layers between amorphous silica and largely crystalline hafnia", "design": {"dopant": "Ga", "codopant": "Eu", "share": 75}, "added_cations_1e14_per_cm2": {"Eu": 5.44, "Ga": 1.81}, "method": "Learned potentials made this structure. NEP89 quenched the two films, and PET-MAD relaxed them, and then, with every mass set to 25 u, melted the middle of the stack at 5000 K, held it at 3200 K for 4.5 ps, cooled it to 1400 K in 9 ps and then to 100 K, and relaxed it. r²SCAN in VASP at 420 eV (PAW, Γ point, dipole correction) then relaxed it for up to 12 steps, towards 0.12 eV/Å. Atoms tagged 0 stayed where the potentials put them, and those tagged 2 moved as one body. A threshold shift is the vacuum step of a blank, which is the same stack with a layer of HfO₂, less this stack's. The learned potential is poor for open 4f shells, so it melted Y in place of Eu, and only the DFT relaxation tells the two apart. There Eu is trivalent, with its 4f electrons held in the core, so their levels are left out of the gap. Our DFT code has no PAW file of Eu, Gd or Yb with 4f in the core, so VASP calculated these cells. The undoped ones are our DFT code's.", "check_against_measurements": "This method missed its check: for six elements, differences between mean shifts were 0.32 V off, where 0.25 was allowed and predicting no change gives 0.44. That supports a large change's direction, and not its size. The other quantities are unchecked. No measured shift was compared for Eu. No measured shift was compared for Ga.", "limits": "There is no silicon channel, gate metal or fixed charge, and the layer was put at the interface by hand. The potentials have no explicit long-range electrostatics. PET-MAD's energies favour large dipoles more than r²SCAN's do, so it probably exaggerates differences between layers. The slab's free faces can set its gap. The melt's height is fixed by an assumed volume for each oxide, which the added thickness mostly repeats.", "note": "This is one small glass. Its step scatters from glass to glass by 0.6 to 1.2 V, depending on the layer, so only the mean of many is a prediction. A state's shares are of its weight inside VASP's PAW spheres, and another division would give other shares.", "zero_of_the_shifts": "The blank only adds HfO₂ to HfO₂, which should shift nothing, yet its vacuum step lies 0.26 ± 0.05 V from that of the stack with no layer, for an unknown cause. So the zero of these shifts is unsure by about that much, and those from the blank were mostly more negative than the measured ones.", "threshold_shift_of_all_cells_V": {"mean": -0.338, "standard_error": 0.074, "cells": 128, "mean_from_the_stack_with_no_layer": -0.073}, "r2SCAN": {"vacuum_step_hafnia_less_silica_eV": -0.774, "slab_gap_eV": 4.293, "highest_filled_state_shares": {"O": 0.87, "Si": 0.0, "Hf": 0.04, "Eu": 0.06, "Ga": 0.03}, "lowest_empty_state_shares": {"O": 0.14, "Si": 0.0, "Hf": 0.84, "Eu": 0.01, "Ga": 0.01}, "threshold_shift_V": -0.502, "largest_force_left_eV_per_angstrom": 0.156, "dopants": {"Eu": {"effective_coordination_number": 5.57, "oxygen_bond_angstrom": 2.305, "share_of_its_oxygens_on_Si": 0.35, "share_of_its_oxygens_on_Hf": 0.74}, "Ga": {"effective_coordination_number": 4.41, "oxygen_bond_angstrom": 1.914, "share_of_its_oxygens_on_Si": 0.1, "share_of_its_oxygens_on_Hf": 0.9}}, "Si_O_Si_bridges": 42, "oxygens_on_one_Si": 12, "O_O_bonds": 0}, "structure_from_the_learned_potentials": {"cell_angstrom": [10.5, 10.5, 29.0], "elements": "O O O O O O Si O Si Si Si O O O O O Si Si Si O O O O O O Si Si Si O O O Si O O O O Si O O O O Si O O O O Si Si O O Si Si O O Si O O O O O Si Si Si Si O O O Si O O O Si O O Hf O O Hf Hf Hf O O O Hf O O O O Hf O O O Hf O O Hf O O O O Hf O Hf O O Hf O O O O O O Hf Hf Hf O Hf Hf O O O Hf Hf O Hf O O O Hf O Hf O O O O O O O O Hf Hf O O Hf O Eu O O O O O O Eu O O Eu Ga Eu O O O Ga Eu Eu", "tags": "01000110010010111010110110011101111010000110111101110000110000011010101022221112112112212212212122211122122221112211111112221112121121212122221111111111111111111111", "positions_angstrom": [[2.609, 7.785, 8.258], [6.6, 5.323, 11.639], [5.663, 5.964, 8.475], [4.306, 8.141, 6.31], [8.296, 1.01, 6.147], [6.266, 7.969, 11.653], [7.458, 1.279, 11.315], [8.242, 5.737, 7.47], [5.286, 4.387, 8.409], [0.229, 3.46, 12.073], [10.488, 8.053, 6.424], [6.395, 3.799, 7.4], [1.406, 5.651, 9.138], [2.153, 3.563, 5.69], [5.401, 3.722, 9.854], [9.764, 9.595, 10.436], [3.202, 4.537, 12.947], [8.825, 5.439, 5.984], [1.285, 7.263, 9.063], [3.838, 4.085, 7.747], [3.918, 1.182, 9.446], [3.13, 5.988, 12.215], [0.274, 1.742, 5.98], [6.808, 2.682, 11.738], [6.169, 0.408, 10.572], [6.728, 1.001, 6.477], [0.624, 3.317, 6.224], [1.585, 0.988, 12.94], [7.745, 6.832, 9.77], [0.89, 7.147, 13.141], [6.477, 1.127, 8.105], [5.354, 0.522, 9.108], [6.307, 5.085, 15.647], [8.768, 1.433, 10.398], [4.487, 3.784, 12.289], [6.797, 8.0, 7.494], [1.091, 4.078, 9.294], [1.538, 8.068, 5.906], [9.853, 0.628, 8.174], [2.889, 5.972, 6.235], [6.051, 10.086, 6.053], [2.165, 7.299, 12.126], [1.123, 0.891, 9.821], [4.785, 4.361, 5.33], [2.815, 1.039, 11.758], [2.335, 3.159, 9.86], [2.528, 1.575, 10.22], [10.017, 0.5, 9.759], [9.567, 6.902, 5.686], [0.011, 3.893, 10.503], [7.486, 10.208, 14.152], [7.315, 6.782, 11.362], [9.976, 4.324, 5.654], [4.895, 9.647, 8.375], [7.15, 6.618, 8.287], [6.222, 2.207, 5.493], [9.601, 4.041, 13.012], [1.377, 7.661, 10.662], [7.487, 4.775, 5.221], [0.604, 3.731, 7.778], [3.409, 4.463, 6.213], [5.507, 8.925, 7.056], [6.265, 3.812, 5.779], [5.837, 3.94, 11.404], [3.15, 8.517, 12.419], [0.049, 7.833, 8.076], [0.361, 1.843, 12.23], [2.859, 7.511, 6.675], [8.651, 6.918, 12.272], [9.984, 9.557, 6.075], [7.75, 0.456, 12.708], [9.77, 0.587, 6.568], [8.827, 3.711, 21.765], [1.834, 8.962, 21.772], [7.078, 10.376, 22.25], [3.578, 1.316, 23.779], [0.476, 1.773, 16.338], [2.057, 8.881, 16.126], [2.026, 3.767, 19.653], [5.329, 2.463, 23.353], [3.69, 9.951, 15.77], [5.405, 10.132, 17.897], [3.583, 9.008, 23.73], [8.654, 8.641, 16.271], [1.549, 1.96, 18.993], [1.83, 6.24, 21.962], [7.08, 6.567, 23.774], [3.411, 7.751, 19.734], [7.079, 5.126, 22.249], [1.83, 3.713, 21.768], [6.939, 4.964, 20.193], [5.332, 3.709, 21.766], [3.579, 10.375, 22.254], [9.066, 10.026, 17.872], [8.829, 8.96, 21.768], [1.591, 3.193, 15.466], [0.081, 6.567, 23.777], [5.328, 0.989, 21.965], [7.08, 1.318, 23.775], [6.807, 2.554, 19.423], [8.54, 3.802, 19.601], [2.182, 1.786, 14.184], [8.828, 2.464, 23.35], [3.581, 3.758, 23.724], [6.612, 8.102, 16.217], [1.832, 7.712, 23.354], [1.83, 0.99, 21.964], [0.079, 1.318, 23.777], [3.581, 6.565, 23.775], [3.905, 2.702, 19.471], [0.016, 4.539, 20.011], [3.65, 5.063, 20.177], [0.079, 10.377, 22.253], [3.58, 5.126, 22.248], [9.027, 8.849, 19.588], [3.038, 3.015, 16.775], [6.962, 6.171, 17.185], [3.705, 6.235, 18.459], [5.596, 7.261, 18.524], [7.645, 0.177, 15.714], [5.575, 2.111, 16.724], [5.33, 7.712, 23.35], [1.83, 2.463, 23.352], [0.079, 9.008, 23.728], [5.249, 8.942, 19.586], [1.004, 10.052, 13.325], [8.458, 4.927, 17.952], [8.829, 0.987, 21.962], [1.813, 8.964, 19.69], [5.328, 8.961, 21.766], [4.873, 3.816, 16.11], [8.409, 7.583, 18.182], [5.33, 6.238, 21.96], [1.782, 9.955, 17.828], [7.077, 9.009, 23.725], [3.61, 10.23, 20.028], [7.08, 3.76, 23.726], [7.135, 9.774, 20.0], [0.076, 3.76, 23.724], [0.079, 5.128, 22.25], [8.83, 7.712, 23.353], [8.83, 6.239, 21.963], [0.092, 10.207, 20.079], [0.123, 0.994, 18.062], [1.686, 3.985, 12.683], [7.195, 1.111, 17.881], [3.416, 4.374, 14.564], [8.609, 9.022, 14.165], [9.132, 2.152, 18.566], [8.662, 6.589, 15.89], [0.155, 8.215, 16.196], [0.466, 4.862, 15.678], [9.985, 8.786, 12.342], [5.122, 4.808, 17.888], [2.916, 7.386, 16.923], [10.389, 6.053, 17.571], [5.414, 9.463, 16.026], [3.62, 1.197, 17.988], [0.306, 7.698, 19.317], [1.938, 5.186, 18.224], [5.893, 9.824, 14.121], [5.411, 3.738, 19.804], [9.717, 5.853, 14.079], [4.951, 9.469, 12.166]]}, "structure_after_r2SCAN": {"cell_angstrom": [10.5, 10.5, 29.0], "elements": "O O O O O O Si O Si Si Si O O O O O Si Si Si O O O O O O Si Si Si O O O Si O O O O Si O O O O Si O O O O Si Si O O Si Si O O Si O O O O O Si Si Si Si O O O Si O O O Si O O Hf O O Hf Hf Hf O O O Hf O O O O Hf O O O Hf O O Hf O O O O Hf O Hf O O Hf O O O O O O Hf Hf Hf O Hf Hf O O O Hf Hf O Hf O O O Hf O Hf O O O O O O O O Hf Hf O O Hf O Eu O O O O O O Eu O O Eu Ga Eu O O O Ga Eu Eu", "tags": "01000110010010111010110110011101111010000110111101110000110000011010101022221112112112212212212122211122122221112211111112221112121121212122221111111111111111111111", "positions_angstrom": [[2.609, 7.785, 8.258], [6.415, 5.493, 11.602], [5.663, 5.964, 8.475], [4.306, 8.141, 6.31], [8.296, 1.01, 6.147], [6.034, 8.122, 11.452], [7.416, 1.489, 11.217], [8.242, 5.737, 7.47], [5.286, 4.387, 8.409], [0.115, 3.443, 12.071], [10.488, 8.053, 6.424], [6.395, 3.799, 7.4], [1.367, 5.671, 9.177], [2.153, 3.563, 5.69], [5.377, 3.713, 9.834], [9.675, 9.759, 10.491], [3.068, 4.688, 12.744], [8.825, 5.439, 5.984], [1.27, 7.282, 9.046], [3.838, 4.085, 7.747], [3.858, 1.138, 9.452], [2.92, 6.013, 11.833], [0.274, 1.742, 5.98], [6.774, 2.87, 11.728], [6.143, 0.572, 10.541], [6.728, 1.001, 6.477], [0.624, 3.317, 6.224], [1.667, 1.126, 13.077], [7.719, 6.88, 9.759], [0.678, 7.128, 12.982], [6.477, 1.127, 8.105], [5.331, 0.547, 9.089], [6.278, 5.46, 15.366], [8.721, 1.634, 10.283], [4.343, 3.855, 12.174], [6.797, 8.0, 7.494], [1.082, 4.091, 9.3], [1.538, 8.068, 5.906], [9.853, 0.628, 8.174], [2.889, 5.972, 6.235], [6.051, 10.086, 6.053], [1.987, 7.329, 12.038], [1.06, 1.011, 9.851], [4.785, 4.361, 5.33], [2.783, 1.015, 11.774], [2.355, 3.208, 9.894], [2.499, 1.612, 10.237], [9.956, 0.625, 9.759], [9.567, 6.902, 5.686], [-0.008, 3.844, 10.486], [7.363, 10.556, 13.985], [7.131, 6.959, 11.294], [9.976, 4.324, 5.654], [4.895, 9.647, 8.375], [7.15, 6.618, 8.287], [6.222, 2.207, 5.493], [9.415, 3.972, 12.939], [1.314, 7.819, 10.58], [7.487, 4.775, 5.221], [0.604, 3.731, 7.778], [3.409, 4.463, 6.213], [5.507, 8.925, 7.056], [6.265, 3.812, 5.779], [5.742, 4.06, 11.375], [2.955, 8.491, 12.551], [0.049, 7.833, 8.076], [0.378, 1.836, 12.313], [2.859, 7.511, 6.675], [8.424, 7.164, 12.242], [9.984, 9.557, 6.075], [7.813, 0.738, 12.588], [9.77, 0.587, 6.568], [8.646, 4.316, 21.396], [1.654, 9.567, 21.402], [6.897, 10.98, 21.881], [3.397, 1.921, 23.41], [0.342, 2.25, 15.996], [1.847, 9.407, 15.678], [1.895, 4.31, 19.297], [5.148, 3.068, 22.984], [3.539, 10.429, 15.444], [5.191, 10.553, 17.584], [3.402, 9.612, 23.361], [8.507, 9.058, 16.093], [1.352, 2.521, 18.644], [1.65, 6.845, 21.593], [6.9, 7.171, 23.405], [3.187, 8.327, 19.307], [6.898, 5.73, 21.879], [1.649, 4.317, 21.398], [6.788, 5.557, 19.826], [5.152, 4.314, 21.397], [3.398, 10.98, 21.884], [8.95, 10.498, 17.592], [8.648, 9.565, 21.399], [1.487, 3.653, 15.192], [-0.1, 7.171, 23.407], [5.147, 1.593, 21.595], [6.899, 1.922, 23.405], [6.634, 3.116, 19.159], [8.367, 4.307, 19.277], [2.328, 2.092, 14.137], [8.648, 3.068, 22.98], [3.4, 4.363, 23.355], [6.444, 8.497, 15.943], [1.651, 8.316, 22.985], [1.649, 1.595, 21.594], [-0.102, 1.923, 23.408], [3.401, 7.169, 23.406], [3.722, 3.266, 19.157], [-0.164, 5.138, 19.62], [3.493, 5.656, 19.816], [-0.101, 10.982, 21.883], [3.399, 5.73, 21.879], [8.865, 9.379, 19.297], [2.882, 3.605, 16.528], [6.788, 6.62, 16.958], [3.516, 6.82, 18.053], [5.416, 7.774, 18.249], [7.546, 0.59, 15.5], [5.394, 2.581, 16.455], [5.15, 8.317, 22.981], [1.649, 3.068, 22.983], [-0.102, 9.613, 23.358], [5.046, 9.45, 19.271], [1.148, 10.207, 13.694], [8.274, 5.374, 17.632], [8.649, 1.592, 21.593], [1.628, 9.564, 19.332], [5.147, 9.565, 21.396], [4.759, 4.289, 15.827], [8.187, 8.066, 17.978], [5.15, 6.842, 21.59], [1.586, 10.472, 17.45], [6.896, 9.614, 23.355], [3.421, 10.784, 19.696], [6.899, 4.364, 23.357], [6.943, 10.366, 19.64], [-0.104, 4.364, 23.354], [-0.101, 5.732, 21.88], [8.65, 8.317, 22.984], [8.65, 6.844, 21.593], [-0.078, 10.794, 19.743], [-0.041, 1.509, 17.739], [1.52, 4.094, 12.718], [7.022, 1.546, 17.68], [3.325, 4.821, 14.33], [8.414, 9.316, 14.024], [8.974, 2.655, 18.268], [8.495, 7.03, 15.718], [-0.016, 8.675, 15.957], [0.297, 5.223, 15.476], [9.917, 8.956, 12.428], [4.953, 5.368, 17.537], [2.777, 7.896, 16.476], [10.249, 6.539, 17.378], [5.194, 9.807, 15.791], [3.424, 1.688, 17.636], [0.125, 8.286, 19.056], [1.82, 5.721, 17.893], [5.774, 10.202, 13.891], [5.225, 4.337, 19.457], [9.302, 5.904, 13.97], [4.676, 9.621, 12.082]]}, "run_times": ["melt and quench of 2 cells with the learned potential PET-MAD, 64 runs (164 atoms): 2,820 to 4,438 s each on 4 vCPUs (AMD EPYC, Intel Xeon).", "r²SCAN relaxation in VASP, 128 runs (164 atoms): 998 to 4,667 s each on 16 vCPUs (AMD EPYC, Intel Xeon).", "HSE06 single point in VASP, 4 runs (164 atoms): 1,735 to 1,908 s each on 16 vCPUs (AMD EPYC, Intel Xeon)."]}